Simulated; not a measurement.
{"formula": "CdNiGe2O6", "space_group": "C2/c", "property": "electric field gradients and quadrupole couplings", "method": {"name": "r²SCAN+U (U = 2.4 eV on Ni)", "program": "our DFT code", "known_error": "In our tests on 74 crystals, none a known magnet or with a U, 83 quadrupole couplings lay typically 10% from the measured ones, but small ones can be far off, and in four salts with nearly degenerate d orbitals Fe's Mössbauer splittings were mostly 1.6 to 3 times too large."}, "notes": ["The gradients are for atoms at rest. Vzz is the tensor's principal value of largest size. A coupling is the size of eQVzz/h, for the isotope's tabulated quadrupole moment Q (Stone, IAEA, INDC(NDS)-0833, 2021). A site's number counts its element's sites in the structure's order.", "The gradient at Ni is less sure than the known error says. In our repeats of gradients over 0.3 × 10²¹ V/m² that passed our other checks, our DFT code's and VASP's sizes differed by over a quarter at 17 of 48 sites of Ni and 12 of 44 of Ir, against 4% of all others.", "The gradients are those of the magnetic state, whose order, uneven filling of the orbitals or slight distortion can give a site a gradient or an asymmetry that the structure's symmetry forbids. Where it makes a site's atoms differ, the largest is given. An NQR line leaves out the hyperfine field of that order, which would split it.", "The remaining notes are on the crystal's structure and ground state.", "In our tests on oxides of divalent Mn or Ni, the gap in r²SCAN with a U was mostly too narrow, by up to 1.8 eV.", "r²SCAN+U can choose the wrong magnetic order, or give one to a crystal that really has none."], "caution": "Some of these results are doubtful; see the notes after them.", "structure": {"cell": {"a": 9.948, "b": 9.093, "c": 5.334, "beta": 103.65}, "sites": [["Cd", "4e", 0, 0.2138, 0.25], ["Ni", "4e", 0, 0.5899, 0.25], ["Ge", "8f", 0.2081, 0.0946, 0.7867], ["O", "8f", 0.1123, 0.4164, 0.1278], ["O", "8f", 0.129, 0.2528, 0.648], ["O", "8f", 0.1417, 0.0502, 1.0616]], "relaxed_in": "r²SCAN+U (U = 2.4 eV on Ni)", "starting_structure": "a calculated one from the Alexandria database"}, "values": {"sites": {"Cd": {"Vzz_1e21_V_per_m2": -9.88, "asymmetry": 0.02}, "Ni": {"Vzz_1e21_V_per_m2": -1.42, "asymmetry": 0.26, "isotope": "61Ni", "quadrupole_coupling_size_MHz": 5.57, "highest_NQR_line_MHz": 2.82}, "Ge": {"Vzz_1e21_V_per_m2": -10.5, "asymmetry": 0.41, "isotope": "73Ge", "quadrupole_coupling_size_MHz": 49.5, "highest_NQR_line_MHz": 8.14}, "O1": {"Vzz_1e21_V_per_m2": 9.31, "asymmetry": 0.18, "Vzz_axis": "towards a neighbouring Ge", "isotope": "17O", "quadrupole_coupling_size_MHz": 5.76, "highest_NQR_line_MHz": 1.72}, "O2": {"Vzz_1e21_V_per_m2": 10.3, "asymmetry": 0.58, "Vzz_axis": "towards a neighbouring Ge", "isotope": "17O", "quadrupole_coupling_size_MHz": 6.39, "highest_NQR_line_MHz": 1.81}, "O3": {"Vzz_1e21_V_per_m2": -10.1, "asymmetry": 0.96, "Vzz_axis": "at 85° to its shortest bond (to Ge)", "isotope": "17O", "quadrupole_coupling_size_MHz": 6.24, "highest_NQR_line_MHz": 1.66}}}, "ground_state": {"method": "r²SCAN+U", "program": "our DFT code", "energy_above_hull_meV_per_atom": 9, "magnetic_order": "antiferromagnetic"}, "notes_on_the_results": {"notes": ["By Löwdin's projections, O1's p orbital along the axis of Vzz holds 1.57 electrons, and the two across it 1.80 each on average; O2's p orbital along the axis of Vzz holds 1.55 electrons, and the two across it 1.80 each on average; O3's p orbital along the axis of Vzz holds 1.85 electrons, and the two across it 1.63 each on average. These counts move charge from anions to cations, so they compare only between sites with like neighbours, and to about 0.03 electron. In our tests such counts followed large changes of a gradient, but not always those of about 10%.", "Where the asymmetry is near 1, Vzz's sign and axis say little.", "The remaining notes are on the crystal's structure and ground state.", "The crystal's relaxation moved far from the starting structure."]}, "run_times": {"this_property": ["Our DFT code, r²SCAN+U single point with electric field gradients (40 atoms, 80 k-points, spin-polarised): 2.0 min on 16 vCPUs (Intel Xeon).", "Our DFT code, r²SCAN+U single point (40 atoms, 80 k-points, spin-polarised): 2.7 min on 16 vCPUs (Intel Xeon).", "Together these used 74 vCPU-minutes."]}}